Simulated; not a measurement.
{"formula": "Li2CuPuCl8", "space_group": "P-1", "property": "magnetic ground state among collinear orders", "method": {"name": "r²SCAN+U+rVV10 (U = 3 eV on Cu)", "program": "dft", "known_error": "It can choose the wrong order, or give one to a crystal that really has none, and on three antiferromagnets of divalent Cu in our tests, r²SCAN with a U made the strongest coupling 1.3 to 1.9 times the measured one."}, "notes": ["The moments are spins alone, and a site's is that within a sphere whose radius is about 0.4 of its atom's shortest bond.", "A label such as Cl1 counts that element's sites, in the structure's order.", "The values with spin–orbit coupling rest on a further run, with no atom moved and the spins started along c. All the others leave it out. A small change in an actinide's spin doesn't show that the coupling matters little.", "A partly filled 5f shell has several states in r²SCAN, and a calculation can end in one that is up to 0.1 eV per atom above the lowest, with another gap and another ranking of the magnetic orders.", "The moments on plutonium are the spins alone, without the orbital moment, which opposes the spin and is usually as large or larger. The real moments on plutonium, and their order, may be quite different, or they may vanish.", "r²SCAN puts the filled 5f levels of plutonium too high and the empty ones too low, so the real gap may be much wider than r²SCAN's, as it was by 1.5 to 2 eV in our tests of three dioxides."], "caution": "Some of these results are doubtful; see the notes after them.", "values": {"magnetic_order": "antiferromagnetic", "kind_of_order_is_decided_in_this_method": true, "net_moment_μB_per_formula_unit": 0.0, "site_moments_μB": {"Cu": [0.6, -0.6], "Pu": [3.85, -3.85], "Cl1": [0.09, -0.09], "Cl3": [0.07, -0.07]}, "with_spin_orbit": {"sizes_of_spin_moments_μB": {"Cu": 0.59, "Pu": 3.66}}, "without_it_on_the_same_k_points": {"sizes_of_spin_moments_μB": {"Cu": 0.6, "Pu": 3.85}}, "list_of_orders": [{"order": "the ground state's order (spins opposed in all of the Cu–Pu pairs at 3.71 Å, all of the Cu–Cu pairs at 5.95 Å and none at 6.26 Å)", "energy_meV_per_magnetic_atom": -9.7}, {"order": "spins opposed in all of the Cu–Pu pairs at 3.71 Å, none of the Cu–Cu pairs at 5.95 Å and all at 6.26 Å", "energy_meV_per_magnetic_atom": -8.9}, {"order": "spins opposed in half of the Cu–Pu pairs at 3.71 Å, none of the Cu–Cu pairs at 5.95 Å and all at 6.26 Å", "energy_meV_per_magnetic_atom": -6.7}, {"order": "Cu opposed to Pu (spins opposed in all of the Cu–Pu pairs at 3.71 Å, none of the Cu–Cu pairs at 5.95 Å and none at 6.26 Å)", "energy_meV_per_magnetic_atom": -5.8}, {"order": "parallel spins", "energy_meV_per_magnetic_atom": 0}]}, "structure": {"cell": {"a": 5.955, "b": 6.261, "c": 7.429, "alpha": 87.39, "beta": 88.36, "gamma": 82.53}, "sites": [["Li", "2i", 0.4814, 0.4779, 0.2313], ["Cu", "1a", 0, 0, 0], ["Pu", "1b", 0, 0, 0.5], ["Cl", "2i", 0.2091, 0.1545, 0.7666], ["Cl", "2i", 0.2552, 0.1676, 0.2619], ["Cl", "2i", 0.2557, 0.6908, 0.0005], ["Cl", "2i", 0.2624, 0.6398, 0.5056]], "relaxed_in": "r²SCAN+U+rVV10 (U = 3 eV on Cu)", "starting_structure": "a calculated one from the Alexandria database"}, "ground_state": {"method": "r²SCAN+U+rVV10", "program": "dft", "energy_above_hull_meV_per_atom": 61}, "notes_on_the_results": {"notes": ["By their coarse meshes of k-points, the list's energies can be several meV off.", "Spins are opposed in all of the Cu–Pu pairs at 3.71 Å. The spins form alternating (102) layers, 3.2 Å apart.", "This is the lowest state found from 18 collinear starts. The list's distances and energies, per Cu or Pu atom, are from rougher runs with fewer k-points, on the structure relaxed from parallel spins. With the full k-points, and relaxed only where that promised a gain, this state lies 9.3 meV per Cu or Pu atom below parallel spins. Relaxing this order promised next to no gain, so its structure is the one to which the parallel start relaxed. The list leaves out further states, from −6.4 up.", "The electrons with a U may settle in several states, and this is the lowest that a search found in this cell."]}}